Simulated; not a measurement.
{"formula": "ScMnAsO", "space_group": "P4/nmm", "property": "relaxed structure and formation energy", "method": {"name": "r²SCAN", "program": "dft", "known_error": "On compounds other than oxides and halides in our tests, it missed measured formation enthalpies by 0.06 eV per atom and volumes by 1.6% on average. Its competing phases and elements may have used any of our builds. Put on one zero, their energies agreed within 0.13 meV per atom in nine of ten, but about one magnetic run in fifty ended in another state."}, "notes": ["The hull is built from a list of measured and predicted phases of these elements, in the same method. Most of those were relaxed by a learned potential and then loosely by DFT, which in a few left the potential's cell as it was.", "In our tests the cohesive energies of 22 transition metals missed by 0.4 eV per atom on average, and a compound carries its elements' errors in proportion.", "Our list of phases has no other structure of this formula, so none was compared.", "r²SCAN can choose the wrong magnetic order, or give one to a crystal that really has none."], "caution": "Some of these results are doubtful; see the notes after them.", "values": {"formation_energy_eV_per_atom": -1.953, "energy_above_hull_meV_per_atom": 99, "cohesive_energy_eV_per_atom": 5.2, "band_gap_eV": 0.41, "gap_is_direct": false, "least_direct_gap_eV": 1.07, "density_g_per_cm3": 5.14, "volume_Å3_per_atom": 15.42, "magnetic_order": "antiferromagnetic", "kind_of_order_is_decided_in_this_method": true, "net_moment_μB_per_formula_unit": 0.0, "dimensions_of_bonding": 3, "is_polar": false, "nearest_neighbours_Å": {"Sc–O": 2.12, "Mn–As": 2.49}, "neighbours": {"Sc": "4 O at 2.12 Å and 4 As at 3.19 Å [1 more As at 3.59 Å]", "Mn": "4 As at 2.49 Å and 4 Mn at 2.69 Å [MnAs₄ tetrahedron, angles 99 to 115°]", "As": "4 Mn at 2.49 Å and 4 Sc at 3.19 Å", "O": "4 Sc at 2.12 Å"}, "shortest_distances_of_other_pairs_Å": {"Sc–Sc": 3.27, "Sc–Mn": 3.84}, "lowest_mixture_of_other_formulas": [{"formula": "Mn3As2", "space_group": "Ibam", "share_of_atoms": 0.417, "formation_energy_eV_per_atom": -0.43, "structure_is_from": "our own calculations"}, {"formula": "Sc2O3", "space_group": "Ia-3", "share_of_atoms": 0.417, "formation_energy_eV_per_atom": -3.857, "structure_is_from": "the Materials Project"}, {"formula": "ScAs", "space_group": "Fm-3m", "share_of_atoms": 0.167, "formation_energy_eV_per_atom": -1.593, "structure_is_from": "the Materials Project"}], "energy_above_that_mixture_meV_per_atom": 99}, "structure": {"origin_choice": 2, "cell": {"a": 3.8, "c": 8.543}, "sites": [["Sc", "2c", 0.25, 0.25, 0.3907], ["Mn", "2a", 0.75, 0.25, 0], ["As", "2c", 0.25, 0.25, 0.8108], ["O", "2b", 0.75, 0.25, 0.5]], "relaxed_in": "r²SCAN", "before_relaxation": {"source": "a calculated one from the Open Quantum Materials Database", "space_group": "P4/nmm", "origin_choice": 2, "cell": {"a": 3.877, "c": 8.619}, "sites": [["Sc", "2c", 0.25, 0.25, 0.3946], ["Mn", "2a", 0.75, 0.25, 0], ["As", "2c", 0.25, 0.25, 0.7995], ["O", "2b", 0.75, 0.25, 0.5]]}}, "notes_on_the_results": {"notes": ["DFT reaches this structure both by itself and after a learned potential has taken the relaxation's first steps. No distortion of lower symmetry was looked for, except any that an order of spins or orbitals brings, so the crystal may be unstable against one.", "Through its 4 As and 4 O, Sc shares faces with 4 Sc, edges with 4 Sc and 4 Mn, and corners with 4 Sc and 8 Mn. Through its 4 As, Mn shares edges with 4 Sc and 4 Mn, and corners with 8 Sc and 4 Mn (Mn–As–Mn 99°).", "The formation energy is relative to hcp Sc (ferromagnetic in r²SCAN, unlike the real metal; the moments lower that metal by about 40 meV per Sc atom), antiferromagnetic δ-Mn (lower in r²SCAN than its usual form), black As (not its usual form) and O₂ molecules.", "The band gap is indirect, from Γ to M. The least direct gap lies at Γ.", "Without a U, the gap in r²SCAN of a compound with moments on an open d shell can be several times too narrow."]}, "run_times": {"relaxation_and_ground_state": ["The learned potential PET-OMat, first guess at the structure, which DFT may not use (8 atoms): 10 s on 4 vCPUs (AMD EPYC).", "r²SCAN single point, 12 runs (spin-polarised): from 7 s (8 atoms, 72 k-points) to 29 s (16 atoms, 196 k-points, light settings) on 4 vCPUs (AMD EPYC), summing to 3.0 min.", "r²SCAN single point, 6 runs (spin-polarised, light settings): from 9 s (16 atoms, 192 k-points) to 42 s (32 atoms, 128 k-points) on 16 vCPUs (AMD EPYC), summing to 1.9 min.", "r²SCAN relaxation, 3 runs (spin-polarised): from 23 s (8 atoms, 384 k-points, 11 steps) to 37 s (32 atoms, 54 k-points, 6 steps) on 16 vCPUs (AMD EPYC), summing to 87 s.", "r²SCAN relaxation, 2 runs (8 atoms, spin-polarised, 6 steps): 18 s (128 k-points) and 22 s (144 k-points) on 4 vCPUs (AMD EPYC).", "r²SCAN single point with band energies (8 atoms, 294 k-points, bands at 122 k-points, spin-polarised): 13 s on 16 vCPUs (AMD EPYC).", "r²SCAN single point with band energies, 2 runs (8 atoms, 294 k-points, spin-polarised): 19 s (bands at 13 k-points) and 20 s (bands at 7 k-points) on 4 vCPUs (AMD EPYC).", "Together these used 75 vCPU-minutes."]}}